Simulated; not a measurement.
{"formula": "CuNiPt2O6", "space_group": "Cmmm", "property": "band gap and magnetic moments under pressure", "method": {"name": "r²SCAN+U (U = 2.4 eV on Ni), from cells of slightly less and more volume with the shape and atoms relaxed, at 0 K", "program": "dft", "known_error": "In our tests of r²SCAN on nine mostly stiff crystals without moments, the gap's dE/d ln V was on average 1.0 eV from the measured one and its dE/dP 7 meV per GPa, though a soft crystal's error per GPa can be many times that, and those tests say nothing of a magnet's slopes."}, "notes": ["The slopes leave out spin–orbit coupling, which can change them.", "The remaining notes are on the crystal's structure and ground state.", "r²SCAN binds monovalent Cu in oxides too weakly against divalent Cu and the metal, by about 0.1 eV for each Cu atom in our test against measurement. So it makes Cu₂O unstable against CuO and Cu, though the real one is stable.", "r²SCAN+U can choose the wrong magnetic order, or give one to a crystal that really has none."], "caution": "Some of these results are doubtful; see the notes after them.", "structure": {"cell": {"a": 6.961, "b": 9.735, "c": 3.11}, "sites": [["Cu", "2a", 0, 0, 0], ["Ni", "2b", 0.5, 0, 0], ["Pt", "4f", 0.25, 0.25, 0.5], ["O", "4j", 0, 0.1416, 0.5], ["O", "8p", 0.194, 0.3733, 0]], "relaxed_in": "r²SCAN+U (U = 2.4 eV on Ni)", "starting_structure": "a calculated one from the Open Quantum Materials Database"}, "values": {"gap_slope_with_pressure_meV_per_GPa": 8.4, "gap_slope_with_log_volume_eV": -1.85, "least_direct_gap_slope_with_log_volume_eV": -1.9, "log_moment_slope_with_log_volume": null, "hydrostatic_bulk_modulus_GPa": 220}, "ground_state": {"method": "r²SCAN+U", "program": "dft", "energy_above_hull_meV_per_atom": 46, "band_gap_eV": 0.29, "band_gap_with_spin_orbit_eV": 0.31, "magnetic_order": "antiferromagnetic"}, "notes_on_the_results": {"notes": ["With 1% less and more volume (steps of 0.01 in ln V), and the shape and atoms relaxed, in the same magnetic order, the pressure changes by +2.31 and −2.08 GPa, which is a bulk modulus of 220 GPa. Each 1% of volume changes a by 0.42%, b by 0.26% and c by 0.33%.", "The r²SCAN+U gap changes by +19 meV when squeezed and by −19 meV when stretched, so dE/d ln V is −1.85 eV and dE/dP is 8.4 meV per GPa.", "The least direct gap changes by +19 meV when squeezed and by −19 meV when stretched, so its dE/d ln V is −1.90 eV and its dE/dP is 8.6 meV per GPa.", "The integral of the spin density's size, which is 0.11 μB per atom, changes by −0.07% when squeezed and by +16.92% when stretched. Those make no single slope, as where the spin state changes. The squeezed side alone gives a d ln m/d ln V of 0.07 and the stretched side 16.92, and neither counts as a result.", "In this method a strain lowers the structure's energy, so it is mechanically unstable, and these results are for it with its symmetry kept.", "The remaining notes are on the crystal's structure and ground state.", "The crystal has moments on Cu, which has no U, and in our tests on such compounds so narrow a gap in r²SCAN+U was typically a seventh of HSE06's."]}, "run_times": {"this_property": ["r²SCAN+U relaxation in a fixed cell, 9 runs (20 atoms, 210 k-points, spin-polarised): from 23 s (3 steps) to 2.7 min (4 steps) on 16 vCPUs, summing to 14 min.", "r²SCAN+U single point with band energies, 3 runs (20 atoms, 210 k-points, spin-polarised): from 28 s (bands at 183 k-points) to 32 s (bands at 191 k-points) on 16 vCPUs (AMD EPYC), summing to 89 s.", "Together these used 4.3 vCPU-hours."]}}